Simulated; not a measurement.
{"material": "amorphous Sc₀.₉Si₀.₁O₀.₉₄N₀.₄ on GaN", "family": "amorphous insulators on GaN and silicon carbide", "design": {"channel": "GaN", "host": "Sc", "guest": "Si", "share": 0.1, "nitrogen": 0.3}, "what": "one cell of amorphous Sc₀.₉Si₀.₁O₀.₉₄N₀.₄", "formula": "Sc44N20O46Si5", "method": "Quenched from the melt with the learned potential PET-MAD, which also gave the vibrations, and relaxed with its cell in r²SCAN (our DFT code). The gap with vibrations is from one snapshot, so its difference from the gap at rest is noisy. A gap is at Γ. It passes over one filled level for every 20 anions, and up to as many empty ones that are spread over fewer than ten atoms. The optical permittivity is from r²SCAN in VASP.", "check_against_measurements": {"summary": "Barriers for holes were compared with 18 photoemission values from three groups, mostly of simple oxides on GaN. A change of insulator within one group's values was 0.63 eV off, against 1.03 eV for predicting no change, but among the metal oxides alone it was hardly better than predicting no change. Barriers for electrons failed the same check (1.6 eV off, no better than no change), and oxynitrides, the interface's own dipole and the other properties are unchecked.", "properties": {"barrier for holes": {"bar": "missed, with an error in a change of 0.63 eV, where 0.5 was allowed and predicting no change gives 1.03", "least_change_taken_as_resolved": "0.65 eV"}}, "failed": {"barrier for electrons": "an error in a change of 1.63 eV, against a bar of 0.50 and 1.60 for predicting no change"}}, "known_limit": "Against 12 measured cases on GaN and SiC, ten of this method's conduction edges were within about 0.8 eV, as often high as low. MgO's was about 3 eV too low, and that of an oxide of Al and Ti 1.5 eV too high. So a change in the barrier for electrons between insulators was no better than predicting none.", "caveats": ["By our own rule, a cell is partly crystallised if its cations' strongest Bragg peak is over half a perfect crystal's. Glassy ones have 0.15 to 0.4 of it, and some lie between.", "The hybrid's gaps of these glasses can miss those of real films by about 2 eV either way. Silica's is 9.9 eV against a measured 8.9 (Afanas'ev and Stesmans, 2000), and MgO's barriers on GaN are 2.3 eV for holes and 0.1 for electrons, against a measured 1.2 and 2.8 (Supardan and colleagues, 2019)."], "quench_ps": 14.1, "partly_crystallised": false, "gap_ev": {"r2scan": 3.126, "hse06": 3.996, "dielectric_dependent_pbe0": 4.401, "dielectric_dependent_pbe0_with_vibrations": 4.351}, "cations": {"Sc": {"anions_around": 5.568, "median_bond_angstrom": 2.138}, "Si": {"anions_around": 4.0, "median_bond_angstrom": 1.685}}, "largest_force_left_ev_angstrom": 0.035, "structure_from_learned_potential": {"lattice_angstrom": [[11.376, 0.0, 0.0], [0.0, 11.376, 0.0], [0.0, 0.0, 11.376]], "sites_fractional": [["Sc", 0.9785, 0.3956, 0.2153], ["O", 0.9208, 0.1124, 0.5463], ["O", 0.9127, 0.7411, 0.4442], ["O", 0.2715, 0.0773, 0.7406], ["N", 0.6375, 0.3906, 0.8622], ["O", 0.3039, 0.0076, 0.4874], ["Sc", 0.3952, 0.547, 0.4585], ["Sc", 0.187, 0.7003, 0.6597], ["N", 0.2677, 0.4221, 0.4076], ["Sc", 0.6035, 0.1433, 0.2234], ["N", 0.8571, 0.8196, 0.78], ["O", 0.1936, 0.8097, 0.801], ["Sc", 0.5194, 0.8862, 0.0432], ["Sc", 0.28, 0.1866, 0.8788], ["Si", 0.8968, 0.6773, 0.3134], ["O", 0.0253, 0.9964, 0.7052], ["O", 0.1937, 0.5213, 0.8528], ["Sc", 0.8231, 0.9219, 0.2031], ["Si", 0.0262, 0.1294, 0.6481], ["O", 0.0366, 0.7194, 0.9278], ["Sc", 0.5466, 0.0449, 0.7775], ["Sc", 0.8973, 0.9235, 0.4642], ["N", 0.7585, 0.0799, 0.1554], ["O", 0.1563, 0.0793, 0.9665], ["Sc", 0.4796, 0.6886, 0.7093], ["Sc", 0.695, 0.4736, 0.2949], ["O", 0.8259, 0.2498, 0.9575], ["N", 0.2227, 0.1483, 0.2869], ["O", 0.0847, 0.9338, 0.4543], ["N", 0.5624, 0.7171, 0.5395], ["O", 0.9978, 0.2163, 0.1264], ["N", 0.9971, 0.5605, 0.3129], ["Si", 0.5686, 0.3576, 0.7315], ["O", 0.7424, 0.9069, 0.3587], ["Sc", 0.245, 0.6826, 0.9382], ["Sc", 0.3188, 0.9298, 0.8477], ["O", 0.5149, 0.7609, 0.2106], ["N", 0.7469, 0.6493, 0.2948], ["O", 0.9953, 0.4797, 0.0623], ["Sc", 0.188, 0.5434, 0.2768], ["Sc", 0.0785, 0.1087, 0.3872], ["O", 0.2643, 0.7968, 0.5291], ["Sc", 0.5654, 0.2857, 0.4697], ["N", 0.4261, 0.0676, 0.9176], ["N", 0.4494, 0.871, 0.7375], ["N", 0.5525, 0.4561, 0.4143], ["Sc", 0.1373, 0.3466, 0.504], ["Sc", 0.9957, 0.1775, 0.9323], ["O", 0.2649, 0.8786, 0.305], ["O", 0.9832, 0.3942, 0.5728], ["Sc", 0.845, 0.293, 0.5075], ["Sc", 0.3375, 0.1603, 0.6112], ["Sc", 0.3769, 0.0383, 0.3121], ["Sc", 0.7264, 0.7686, 0.6437], ["O", 0.9006, 0.4573, 0.8135], ["Sc", 0.1607, 0.4526, 0.0195], ["N", 0.6815, 0.331, 0.6265], ["O", 0.5702, 0.7202, 0.9872], ["Sc", 0.0167, 0.8825, 0.8506], ["Sc", 0.7372, 0.0909, 0.9772], ["Sc", 0.7268, 0.7954, 0.9122], ["O", 0.9035, 0.0164, 0.9198], ["Sc", 0.5749, 0.5622, 0.9107], ["O", 0.711, 0.1275, 0.7862], ["O", 0.6437, 0.6849, 0.7838], ["O", 0.3404, 0.231, 0.0622], ["O", 0.7139, 0.8492, 0.0916], ["N", 0.7528, 0.9394, 0.5863], ["O", 0.8095, 0.6531, 0.9926], ["N", 0.5832, 0.216, 0.0586], ["N", 0.2166, 0.6207, 0.1057], ["O", 0.2111, 0.3602, 0.6629], ["N", 0.4705, 0.0316, 0.1548], ["O", 0.5086, 0.072, 0.5948], ["O", 0.636, 0.9516, 0.9079], ["Si", 0.2194, 0.8968, 0.4403], ["Sc", 0.6952, 0.3522, 0.0351], ["N", 0.4649, 0.1981, 0.3513], ["Sc", 0.0588, 0.4112, 0.7525], ["Sc", 0.8654, 0.1798, 0.2447], ["Sc", 0.9113, 0.6324, 0.7889], ["O", 0.7148, 0.1924, 0.3981], ["O", 0.1372, 0.1682, 0.5578], ["Sc", 0.97, 0.6529, 0.0697], ["Sc", 0.7984, 0.3107, 0.79], ["O", 0.7943, 0.4514, 0.4457], ["O", 0.6253, 0.5042, 0.1017], ["O", 0.3443, 0.8238, 0.0091], ["O", 0.3256, 0.6409, 0.3305], ["O", 0.7989, 0.3533, 0.205], ["O", 0.9871, 0.2718, 0.3696], ["O", 0.5176, 0.9322, 0.403], ["O", 0.1752, 0.3776, 0.185], ["Sc", 0.9392, 0.5651, 0.5239], ["Sc", 0.6488, 0.0301, 0.4754], ["O", 0.9373, 0.028, 0.3123], ["N", 0.436, 0.282, 0.7267], ["Sc", 0.3371, 0.4593, 0.7434], ["N", 0.9732, 0.2239, 0.75], ["Sc", 0.4351, 0.8944, 0.5606], ["O", 0.9356, 0.7697, 0.2069], ["Sc", 0.6611, 0.5178, 0.5584], ["Sc", 0.3339, 0.7503, 0.1917], ["Sc", 0.8338, 0.0108, 0.7303], ["Sc", 0.6698, 0.6766, 0.1265], ["N", 0.0419, 0.6065, 0.6652], ["O", 0.3282, 0.5962, 0.6284], ["O", 0.4086, 0.5931, 0.8604], ["O", 0.5227, 0.4925, 0.6816], ["Sc", 0.3277, 0.3005, 0.2869], ["Si", 0.4551, 0.1385, 0.0457], ["O", 0.8027, 0.6095, 0.6272], ["Sc", 0.6078, 0.7785, 0.3667], ["Sc", 0.1698, 0.1841, 0.1191], ["O", 0.1413, 0.3026, 0.923]]}, "structure_after_r2scan": {"lattice_angstrom": [[11.182, 0.114, 0.166], [0.114, 11.424, -0.357], [0.166, -0.357, 11.497]], "sites_fractional": [["Sc", 0.9786, 0.3896, 0.2101], ["O", 0.9163, 0.1151, 0.5497], ["O", 0.904, 0.7393, 0.4508], ["O", 0.269, 0.1025, 0.7518], ["N", 0.6353, 0.3941, 0.8697], ["O", 0.2998, 0.0116, 0.4882], ["Sc", 0.3893, 0.5539, 0.448], ["Sc", 0.1854, 0.7128, 0.6492], ["N", 0.2638, 0.4299, 0.3968], ["Sc", 0.6074, 0.145, 0.2284], ["N", 0.8575, 0.8203, 0.7811], ["O", 0.1966, 0.8141, 0.7983], ["Sc", 0.5218, 0.8766, 0.0593], ["Sc", 0.3221, 0.2232, 0.8704], ["Si", 0.8933, 0.673, 0.3172], ["O", 0.0259, 0.0008, 0.7042], ["O", 0.1942, 0.4849, 0.8504], ["Sc", 0.8243, 0.9165, 0.2027], ["Si", 0.0248, 0.1303, 0.6472], ["O", 0.0429, 0.7262, 0.9298], ["Sc", 0.5473, 0.0364, 0.7797], ["Sc", 0.8953, 0.9218, 0.4609], ["N", 0.7609, 0.0723, 0.1544], ["O", 0.1401, 0.0246, 0.9618], ["Sc", 0.4711, 0.7078, 0.7034], ["Sc", 0.6921, 0.4733, 0.3002], ["O", 0.8289, 0.2551, 0.9585], ["N", 0.2195, 0.1486, 0.2818], ["O", 0.0822, 0.9297, 0.454], ["N", 0.5609, 0.7276, 0.5388], ["O", 0.0033, 0.206, 0.122], ["N", 0.9938, 0.555, 0.3184], ["Si", 0.5719, 0.359, 0.7377], ["O", 0.7441, 0.9072, 0.3589], ["Sc", 0.2407, 0.6895, 0.9374], ["Sc", 0.3015, 0.9512, 0.8602], ["O", 0.5132, 0.7655, 0.2087], ["N", 0.7438, 0.6486, 0.2949], ["O", 0.9919, 0.4728, 0.0612], ["Sc", 0.1832, 0.5432, 0.2745], ["Sc", 0.0773, 0.1012, 0.3836], ["O", 0.27, 0.7992, 0.5204], ["Sc", 0.5595, 0.2872, 0.4739], ["N", 0.4243, 0.0842, 0.9186], ["N", 0.4396, 0.8858, 0.7361], ["N", 0.5513, 0.4561, 0.4265], ["Sc", 0.1394, 0.3382, 0.4842], ["Sc", 0.9979, 0.1754, 0.9293], ["O", 0.2657, 0.8809, 0.3026], ["O", 0.9871, 0.3921, 0.5659], ["Sc", 0.8439, 0.2913, 0.5041], ["Sc", 0.3226, 0.1692, 0.613], ["Sc", 0.3775, 0.0406, 0.3148], ["Sc", 0.7308, 0.7697, 0.639], ["O", 0.9025, 0.4618, 0.8075], ["Sc", 0.1622, 0.4418, 0.0201], ["N", 0.6846, 0.3293, 0.6297], ["O", 0.5716, 0.7056, 0.9894], ["Sc", 0.0275, 0.8937, 0.863], ["Sc", 0.7341, 0.0945, 0.979], ["Sc", 0.7259, 0.7934, 0.9136], ["O", 0.8999, 0.0226, 0.9173], ["Sc", 0.5654, 0.5699, 0.8799], ["O", 0.7092, 0.1235, 0.7936], ["O", 0.6355, 0.6996, 0.7775], ["O", 0.3471, 0.2371, 0.084], ["O", 0.7114, 0.8404, 0.0956], ["N", 0.7505, 0.9394, 0.5886], ["O", 0.8165, 0.6513, 0.9861], ["N", 0.5897, 0.215, 0.0663], ["N", 0.2043, 0.6187, 0.0983], ["O", 0.224, 0.352, 0.6383], ["N", 0.4713, 0.0355, 0.1541], ["O", 0.5063, 0.0778, 0.6006], ["O", 0.6305, 0.9487, 0.9192], ["Si", 0.2211, 0.8974, 0.4388], ["Sc", 0.6908, 0.3569, 0.0404], ["N", 0.4591, 0.2006, 0.3562], ["Sc", 0.0596, 0.4128, 0.7337], ["Sc", 0.8709, 0.1742, 0.2412], ["Sc", 0.9161, 0.6372, 0.7885], ["O", 0.7114, 0.1917, 0.3989], ["O", 0.1343, 0.1643, 0.5534], ["Sc", 0.9804, 0.6494, 0.0668], ["Sc", 0.8047, 0.3126, 0.7953], ["O", 0.7959, 0.4507, 0.4493], ["O", 0.625, 0.4975, 0.1346], ["O", 0.3409, 0.8243, 0.0158], ["O", 0.3257, 0.6404, 0.3182], ["O", 0.7986, 0.3447, 0.2086], ["O", 0.9862, 0.2635, 0.3678], ["O", 0.5184, 0.9383, 0.4033], ["O", 0.1696, 0.3819, 0.1845], ["Sc", 0.9421, 0.5607, 0.5201], ["Sc", 0.6497, 0.0334, 0.4818], ["O", 0.9396, 0.0219, 0.3072], ["N", 0.4338, 0.2942, 0.7351], ["Sc", 0.3339, 0.4673, 0.7296], ["N", 0.9831, 0.2327, 0.7536], ["Sc", 0.4351, 0.9046, 0.5608], ["O", 0.9364, 0.7596, 0.2126], ["Sc", 0.6626, 0.5151, 0.5663], ["Sc", 0.3304, 0.746, 0.188], ["Sc", 0.8365, 0.0028, 0.7347], ["Sc", 0.6756, 0.6647, 0.1223], ["N", 0.0515, 0.6031, 0.6624], ["O", 0.3297, 0.6032, 0.6209], ["O", 0.3917, 0.6114, 0.8492], ["O", 0.5292, 0.4976, 0.6993], ["Sc", 0.3243, 0.2966, 0.2722], ["Si", 0.4598, 0.1404, 0.0531], ["O", 0.8061, 0.6073, 0.6319], ["Sc", 0.6076, 0.7801, 0.365], ["Sc", 0.1749, 0.1549, 0.102], ["O", 0.1601, 0.2661, 0.953]]}, "run_times": ["r²SCAN and HSE06 on the channel's crystal in our DFT code (4 atoms): 11 s on 16 vCPUs (Intel Xeon).", "melt, quench and vibrations of the glass with PET-MAD, 6 runs (115 atoms): 1,202 to 2,734 s each on 4 vCPUs (AMD EPYC, Intel Xeon).", "r²SCAN relaxation of the glass in our DFT code, 6 runs (115 atoms): 182 to 489 s each on 16 vCPUs (AMD EPYC, Intel Xeon).", "levels of the glass in our DFT code, once with HSE06 and twice with dielectric-dependent PBE0, 6 runs (115 atoms): 258 to 434 s each on 16 vCPUs (AMD EPYC, Intel Xeon).", "melt and quench of the insulator on the channel with PET-MAD, 10 runs (293 atoms): 657 to 1,912 s each on 16 vCPUs (AMD EPYC, Intel Xeon).", "r²SCAN relaxation of the stack in our DFT code, 10 runs (383 atoms): 375 to 748 s each on 16 vCPUs (AMD EPYC, Intel Xeon)."]}